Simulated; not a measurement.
{"formula": "Ba3(AsO4)2", "space_group": "R-3m", "property": "point defect", "of": {"defect": "interstitial Ba"}, "method": {"name": "r²SCAN supercell at one k-point, searched from several starting structures in PBEsol, corrected for its size, and set against HSE06's band edges", "program": "VASP 6.6.1, with our DFT code for the band edges and the permittivity, and pydefect 0.10.1 for the correction", "known_error": "This sort of defect wasn't checked systematically, but donors' levels deeper than 0.1 eV were 0.4 eV from measured ones on average, and anion vacancies' 0.6 eV; formation energies were 0.5 eV off for Schottky and Frenkel pairs, nearly all in halides, and a like calculation of neutral oxygen vacancies was 0.8 eV off."}, "notes": ["Charges from +2 to −2 were calculated, in a supercell of 52 atoms whose images lie 9.7 Å apart. There, at one mean-value k-point, away from Γ, VASP relaxed eleven defect structures with PBEsol, and then, with r²SCAN, the best at each charge that the defect held. A relaxation stops, often at its first step in the second functional, once it is predicted to gain under 4 meV more in the first or 8 meV in the second, and that gain is counted. One that runs out of steps may have up to 50 meV left. The size correction (after Kumagai and Oba) uses a static permittivity of 10 to 23 by axis.", "Only its likeliest places were calculated, so a lower one may have been missed. Only the nearest neighbours are listed, so longer bonds may be left out.", "The remaining notes are on the crystal's structure and ground state.", "The gap in r²SCAN is typically 20 to 30% too narrow, by our tests."], "caution": "Some of these results are doubtful; see the notes after them.", "values": {"stable_charges": null, "transition_levels": null}, "structure": {"cell": {"a": 5.783, "c": 21.291}, "sites": [["Ba", "3a", 0, 0, 0], ["Ba", "6c", 0, 0, 0.2061], ["As", "6c", 0, 0, 0.4071], ["O", "6c", 0, 0, 0.3279], ["O", "18h", 0.1595, 0.8405, 0.5659]], "relaxed_in": "r²SCAN", "starting_structure": "a measured one from the Crystallography Open Database"}, "ground_state": {"method": "r²SCAN", "program": "our DFT code", "energy_above_hull_meV_per_atom": 0, "magnetic_order": "none"}, "notes_on_the_results": {"notes": ["The band edges are HSE06's, by our DFT code, 6.3 eV apart. Aligned by the mean electrostatic potential, HSE06's valence-band top lies 0.82 eV below r²SCAN's, and its conduction-band bottom 0.34 eV above r²SCAN's, whose gap is 5.12 eV with the supercell's settings. Unless it is said below, a deep level stays put while those edges move, so its depth changes by that edge's shift.", "The defect's levels aren't settled, since at a charge of 0 the whole cell rearranged. Started from the same rearrangement, the perfect supercell gains nothing that matters in PBEsol, so the rearrangement is the defect's own, and reaches too far for this cell.", "The study goes on without counting those runs of the defect, so none of the numbers below is settled. As the Fermi level rises through the gap, the defect's charge goes from +2 to 0, then −2. (+2/0) lies 4.42 eV above the valence-band top and 1.86 eV below the conduction-band bottom. It takes more than one electron at once (negative U), and there the charge +1 lies 0.10 eV higher. (0/−2) lies 4.75 eV above the valence-band top and 1.53 eV below the conduction-band bottom. It takes more than one electron at once, but there the charge −1 lies 0.05 eV higher, so near that a negative U isn't shown.", "At a charge of +2, it has 6 O at 2.41 to 2.79 Å, and one Ba atom has moved 1.1 Å away from it. At a charge of 0, it has 6 O at 2.37 to 2.84 Å and 1 As at 2.80 Å, and 2 O atoms have moved 0.9 to 1.1 Å off their sites. At a charge of −2, it has 5 O at 2.43 to 2.56 Å, and one O atom has moved 1.8 Å away from it.", "Formation energy, not settled: 4.49 eV with the Fermi level in mid-gap (−1.80 eV at the valence-band top and 3.98 eV at the conduction-band bottom), under the conditions of growth that favour the defect most, with a chemical potential, counted from the element at 0 K, of −2.61 eV for Ba, in equilibrium with solid BaO from the Materials Project and solid Ba₃As₂O₆ (structure by analogy). Under the conditions that favour it least, it costs 4.03 eV more. Where the energy is below zero, the defect would form until it had moved the Fermi level.", "At a charge of 0 the defect can capture a hole from the valence-band top, which frees 4.32 eV. Its luminescence isn't settled, since its levels aren't, so these numbers are only for information. The atoms then rearrange, by 33.9 amu^½ Å in mass-weighted distance, and give 1.83 eV to phonons, so the emission peaks at 2.48 eV. Of that relaxation, 0.42 eV is the correction for the cell's size, mostly for the ions' polarisation beyond it. The motion and its forces are only those within the cell. An atom moves by 1.5 Å or more, so that distance is too long if a like site lies nearer. By the forces that set off that motion, the phonons' mean energy is 34 meV, and so the Huang–Rhys factor is 54. That makes the band 0.59 eV wide at half its height in the cold, and 0.77 eV at 300 K. The two states' parabolas cross 0.84 eV up, which is the classical barrier to capture without light. Any error in HSE06's gap passes into these energies. This capture is at the level (+1/0), 4.32 eV above the valence-band top and 1.96 eV below the conduction-band bottom. That isn't among the levels above, since the state at a charge of +1 misses being stable by 0.10 eV where it comes nearest. In that state, with one unpaired electron and 83% of the atoms' spin on one As and two O, it has 6 O at 2.39 to 2.81 Å, and one O atom has moved 1.3 Å away from it.", "At a charge of +2, 0, −1 and −2 at least one starting structure didn't settle, or rearranged the whole cell, and is left out. At a charge of −2 the defect has more electrons than its kind usually holds. The extra electrons may be trapped on the host's atoms beside it, and no run shows whether they would be lower if trapped far away.", "These further numbers aren't settled. Another state at a charge of 0 isn't counted, since the whole cell rearranged. If it is counted, then by r²SCAN's own states, at +2, +1, 0, −1 and −2, (+2/0) lies 2.02 eV below the conduction-band bottom, and (0/−2) lies 1.37 eV below the conduction-band bottom."]}, "run_times": {"this_property": ["Our DFT code, r²SCAN single point (13 atoms, 4×4×4 k-mesh): 7 s on 4 vCPUs (AMD EPYC).", "Our DFT code, HSE06 single point with band energies (13 atoms, 25 k-points, bands at 1 k-point): 20 s on 16 vCPUs (AMD EPYC).", "Our DFT code, r²SCAN single point with band energies (13 atoms, 108 k-points, bands at 4 k-points): 11 s on 4 vCPUs (AMD EPYC).", "Our DFT code, r²SCAN DFPT Γ-point phonons, permittivity and Born charges with their ground state (13 atoms, 4×4×4 k-mesh, further k-points of its own for the field's response): 24 s on 16 vCPUs (AMD EPYC).", "pydefect, finite-size charge corrections, 15 runs: 2 to 4 s each on 4 vCPUs, summing to 38 s.", "Its runs, timed or not, include those on the perfect crystal, and any on an element, but not those behind its hull of competing phases."]}}